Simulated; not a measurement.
{"formula": "Ti6C2O", "space_group": "P4_2/mnm", "property": "dilute substitutional solute", "of": {"solute": "Si"}, "method": {"name": "r²SCAN supercell, relaxed in a fixed cell and corrected for its strain", "program": "dft", "known_error": "In pure non-magnetic metals, plain r²SCAN missed 22 measured heats of solution by 0.13 eV on average and up to 0.5, 32 changes of volume by 0.6 Å³ and up to 3.8, with transition metals' the worst, and 18 bindings with a vacancy by 0.07 eV and up to 0.2, and all three heats at saturation were 0.3 to 0.7 eV too high; no compound was checked."}, "notes": ["One atom of Si took the place of one of C or O or Ti in a supercell of 72 atoms that repeats every 10.0 Å, and the atoms were relaxed in the fixed cell. Each of four unlike sites was calculated.", "An element's sites are numbered in the order in which the structure lists them."], "structure": {"cell": {"a": 4.987, "c": 9.24}, "sites": [["Ti", "4f", 0.2987, 0.2987, 0], ["Ti", "8j", 0.296, 0.296, 0.3355], ["C", "4e", 0, 0, 0.3311], ["O", "2a", 0, 0, 0]], "relaxed_in": "r²SCAN", "starting_structure": "a calculated one from the Open Quantum Materials Database"}, "values": {"replaces": "C", "heat_of_solution_from_its_element_eV": 0.89, "chemical_potential_of_the_replaced_atom_for_that_heat_from_its_element_eV": -2.22, "heat_of_solution_at_saturation_eV": 2.97, "change_of_volume_Å3_per_solute_atom": 15.2}, "ground_state": {"method": "r²SCAN", "program": "dft", "energy_above_hull_meV_per_atom": 4, "magnetic_order": "none"}, "notes_on_the_results": {"notes": ["Its heat of solution on C is 0.89 eV, counted from Si (space group Fd-3m). That is for the growth of the host that favours the solute most, with a chemical potential, counted from the element at 0 K, of −2.22 eV for C, in equilibrium with solid Ti₃C₂ from Alexandria, solid Ti₃O from our own calculations and solid Ti₆O from the Materials Project. The heat would be 1.28 eV on O, 2.15 eV on Ti2 and 2.25 eV on Ti1, in the growth that favours each. So those differences needn't be site preferences. The Si prefers the site of C to that of O by 0.39 eV where the host is grown poorest in C or O, and the site of C to that of O by 0.52 eV where it is poorest in Ti. At saturation the heat on C is 2.97 eV, with chemical potentials, counted from the elements at 0 K, of −1.95 eV for Si and −2.09 eV for C, in equilibrium with solid Ti₃C₂ from Alexandria, solid Ti₃O from our own calculations, solid Ti₅Si₃ from the Materials Project and solid Ti₆C₃O₂ from Alexandria. That heat depends on how stable solid Ti₃C₂, solid Ti₃O and solid Ti₆C₃O₂ really are, for which only a predicted structure was used. The higher the heat at saturation, the less dissolves.", "With the Si on C, relaxing moves the nearest atoms: 6 Ti by 0.22 Å outwards on average. The Si ends 0.03 Å off the site, and as nearest neighbours has 6 Ti at 2.29 to 2.33 Å. By the cell's stress and the host's bulk modulus, each atom of Si would swell the crystal by 15.2 Å³, or 119% of a mean atom's volume. For the fixed cell's strain, 0.10 eV has been taken off its energy there. For a large misfit, larger cells changed the heats by up to 0.2 eV in our three tests, and may change them by more. This state has no moments, and no run started with one on the solute.", "On O the Si would change the volume by +19.0 Å³, and has 6 Ti at 2.29 to 2.32 Å. On Ti2 it would change the volume by −2.0 Å³, and has 2 C at 1.92 to 1.99 Å and 1 O at 2.66 Å. On Ti1 it would change the volume by −0.8 Å³, and has 2 C at 1.96 Å, 1 Ti at 2.58 Å and 1 O at 2.63 Å.", "No site between the atoms was calculated. Each cell was relaxed again after the Si had been pushed 0.3 Å off its place, so that no symmetry could hold it. That gained no more than 0.02 eV. A lower form may still have been missed. Zero-point motion and the entropy of vibrations are left out."]}, "run_times": {"this_property": ["Choice of a supercell: 2 s on 16 vCPUs (AMD EPYC).", "r²SCAN single point (18 atoms, 576 k-points): 24 s on 4 vCPUs (AMD EPYC 9R45).", "r²SCAN single point, 10 runs: from 18 s (18 atoms, 576 k-points) to 3.9 min (72 atoms, 144 k-points) on 16 vCPUs, summing to 17 min.", "r²SCAN relaxation in a fixed cell, 12 runs (72 atoms, 16 k-points): from 31 s (4 steps) to 3.3 min (6 steps) on 16 vCPUs (Intel Xeon), summing to 19 min.", "Together these used 9.6 vCPU-hours.", "Its runs, timed or not, include those on the perfect crystal, but not any shared ones behind its elements' energies and its competing phases."]}}